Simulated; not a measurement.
{"formula": "SiCH2Cl3", "space_group": "P2_1/c", "property": "band gap", "method": {"name": "HSE06, without phonons or spin–orbit coupling, but for the values that name the coupling", "program": "dft", "known_error": "In our tests on crystals of molecules or rare-gas atoms, HSE06's gap was 2 to 4.6 eV narrower than our G₀W₀'s and 3.8 narrower than one measured band gap, though 0.3 above one edge of absorption."}, "notes": ["Coordinates of k are in the reciprocal axes of the conventional cell."], "values": {"band_gap_eV": 6.89, "gap_type": "indirect", "valence_top_at": "zone-boundary point k = (0.5, 0, 0)", "conduction_bottom_at": "Γ", "least_direct_gap_eV": 7.01, "least_direct_gap_at": "Γ", "band_gap_with_spin_orbit_eV": 6.89}, "structure": {"cell": {"a": 6.087, "b": 9.312, "c": 11.007, "beta": 122.64}, "sites": [["Si", "4e", 0.1979, 0.1592, 0.3415], ["C", "4e", 0.3637, 0.0199, 0.4831], ["H", "4e", 0.2355, 0.5743, 0.9468], ["H", "4e", 0.3736, 0.0603, 0.5795], ["Cl", "4e", 0.1646, 0.6989, 0.1981], ["Cl", "4e", 0.1603, 0.0967, 0.1538], ["Cl", "4e", 0.4033, 0.1534, 0.9019]], "relaxed_in": "r²SCAN+rVV10", "starting_structure": "a measured one from the Crystallography Open Database"}, "ground_state": {"method": "r²SCAN+rVV10", "program": "dft", "energy_above_hull_meV_per_atom": 8, "band_gap_eV": 6.08, "magnetic_order": "none"}, "notes_on_the_results": {"notes": ["Spin–orbit coupling doesn't change the gap in r²SCAN on this structure, and so is taken not to change HSE06's."]}, "run_times": {"this_property": ["HSE06 single point with band energies (28 atoms, 12 k-points, bands at 6 k-points): 15 s on 16 vCPUs (AMD EPYC).", "r²SCAN single point (28 atoms, 16 k-points): 13 s on 4 vCPUs (AMD EPYC).", "r²SCAN single point (28 atoms, 72 k-points): 8 s on 16 vCPUs (AMD EPYC).", "r²SCAN single point with band energies, 2 runs (28 atoms, 16 k-points): 8 s (bands at 27 k-points) and 10 s (bands at 57 k-points) on 16 vCPUs (AMD EPYC).", "r²SCAN+SOC single point with band energies (28 atoms, 16 k-points, with a search for the band edges over many further k-points): 17 s on 16 vCPUs (AMD EPYC).", "Together these used 16 vCPU-minutes.", "Of these, the runs added for a study of the band edges with spin–orbit coupling (methods run: r²SCAN, r²SCAN+SOC) used 12 vCPU-minutes.", "A calculation may also rest on runs that weren't added for it."]}}